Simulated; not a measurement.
{"series": "Ions by the loss of Cl from MoClₙ(NH2), in the gas", "what_changes": "the number of Cl ligands, n", "about": "These values are gathered from the members' own records, and the series may have further members that aren't given here. A pair of members is compared in the methods that have both. The methods disagree on it if two put it in opposite orders, each by more than any stated margin, and it's otherwise too close to tell if one is within that margin. Signs are counted likewise. A percentage is null where the mean size is within the margin. Agreement between methods doesn't show that they're right.", "quantities": [{"quantity": "the threshold at 0 K of dissociative attachment, with the electron on what is lost, in eV", "methods_and_checks": ["A threshold is the least energy that an electron has to bring for the parts at rest, with no barrier or resonance calculated, and a negative one means that the step gives out energy. Single points in PySCF, in a triple-zeta basis with diffuse functions (quadruple zeta for CCSD(T)), on ωB97X-D3(BJ) structures, with a shared spin–orbit shift and, unless the value is vertical, zero-point energy. A member may never have been made. Each ion has the lowest form that any start reached. Other isomers weren't searched for, and may lie lower. Thresholds of attachment aren't checked against measurements."], "members": [{"member": "e⁻ + MoCl(NH2) → Mo(NH2) + Cl⁻", "note": "Mo(NH2) keeps 1 imaginary mode, of up to 197i cm⁻¹, which pushing the atoms that way didn't remove.", "ωB97M-V": 0.87, "PBE0-D3(BJ)": 0.9, "r²SCAN-D4": 0.89, "B2GP-PLYP-D3(BJ)": 0.99, "CCSD(T)": 0.95}, {"member": "e⁻ + MoCl2(NH2) → MoCl(NH2) + Cl⁻", "ωB97M-V": 0.63, "PBE0-D3(BJ)": 0.67, "r²SCAN-D4": 0.68, "B2GP-PLYP-D3(BJ)": 0.72, "CCSD(T)": 0.64}, {"member": "e⁻ + MoCl3(NH2) → MoCl2(NH2) + Cl⁻", "ωB97M-V": -0.27, "PBE0-D3(BJ)": -0.14, "r²SCAN-D4": 0.01, "B2GP-PLYP-D3(BJ)": -0.07, "CCSD(T)": -0.21}, {"member": "e⁻ + MoCl4(NH2) → MoCl3(NH2) + Cl⁻", "ωB97M-V": -1.26, "PBE0-D3(BJ)": -1.02, "r²SCAN-D4": -0.83, "B2GP-PLYP-D3(BJ)": -0.87, "CCSD(T)": -1.01}, {"member": "e⁻ + MoCl5(NH2) → MoCl4(NH2) + Cl⁻", "note": "ωB97M-V is 0.41 eV from CCSD(T) for this value, so the main value is unsure. CCSD(T) is unsure, since its triples move it by 0.62 eV for this value.", "ωB97M-V": -2.72, "PBE0-D3(BJ)": -2.4, "r²SCAN-D4": -2.14, "B2GP-PLYP-D3(BJ)": -2.05, "CCSD(T)": -2.3}], "agreement": {"margin": 0.05, "all methods": {"on_each_member's_sign": {"agree": 4, "disagree": 0, "too_close_to_tell": 1}, "on_each_pair's_order": {"agree": 10, "disagree": 0}}, "PBE0-D3(BJ) against ωB97M-V": {"on_each_member's_sign": {"agree": 5, "disagree": 0}, "on_each_pair's_order": {"agree": 10, "disagree": 0}, "mean_difference": 0.152, "mean_absolute_difference_as_percent_of_the_mean_size": 13.2, "mean_absolute_difference_in_changes_between_members_as_percent_of_their_mean_size": 8.6}, "r²SCAN-D4 against ωB97M-V": {"on_each_member's_sign": {"agree": 4, "disagree": 0, "too_close_to_tell": 1}, "on_each_pair's_order": {"agree": 10, "disagree": 0}, "mean_difference": 0.272, "mean_absolute_difference_as_percent_of_the_mean_size": 23.7, "mean_absolute_difference_in_changes_between_members_as_percent_of_their_mean_size": 16.5}, "B2GP-PLYP-D3(BJ) against ωB97M-V": {"on_each_member's_sign": {"agree": 5, "disagree": 0}, "on_each_pair's_order": {"agree": 10, "disagree": 0}, "mean_difference": 0.294, "mean_absolute_difference_as_percent_of_the_mean_size": 25.6, "mean_absolute_difference_in_changes_between_members_as_percent_of_their_mean_size": 15.8}, "CCSD(T) against ωB97M-V": {"on_each_member's_sign": {"agree": 5, "disagree": 0}, "on_each_pair's_order": {"agree": 10, "disagree": 0}, "mean_difference": 0.164, "mean_absolute_difference_as_percent_of_the_mean_size": 14.3, "mean_absolute_difference_in_changes_between_members_as_percent_of_their_mean_size": 11.1}}}, {"quantity": "the threshold at 0 K of dissociative ionisation, in eV", "methods_and_checks": ["A threshold is the least energy that an electron has to bring for the parts at rest, with no barrier or resonance calculated, and a negative one means that the step gives out energy. Single points in PySCF, in a triple-zeta basis with diffuse functions (quadruple zeta for CCSD(T)), on ωB97X-D3(BJ) structures, with a shared spin–orbit shift and, unless the value is vertical, zero-point energy. A member may never have been made. Each ion has the lowest form that any start reached. Other isomers weren't searched for, and may lie lower. The check that follows covers only the members that are marked as within it. On 16 measured thresholds of dissociative ionisation (of halomethanes, three hydrides and three carbonyls), ωB97M-V is off by a mean of 0.25 eV (2.1%), which passes the limit of 3% that was set beforehand, as do its trends."], "members": [{"member": "e⁻ + MoCl(NH2) → Mo(NH2)⁺ + Cl + 2 e⁻", "ωB97M-V": 11.2, "PBE0-D3(BJ)": 11.19, "r²SCAN-D4": 11.24, "B2GP-PLYP-D3(BJ)": 11.22, "CCSD(T)": 11.18}, {"member": "e⁻ + MoCl2(NH2) → MoCl(NH2)⁺ + Cl + 2 e⁻", "ωB97M-V": 11.88, "PBE0-D3(BJ)": 11.85, "r²SCAN-D4": 11.84, "B2GP-PLYP-D3(BJ)": 11.87, "CCSD(T)": 11.86}, {"member": "e⁻ + MoCl3(NH2) → MoCl2(NH2)⁺ + Cl + 2 e⁻", "ωB97M-V": 11.65, "PBE0-D3(BJ)": 11.63, "r²SCAN-D4": 11.66, "B2GP-PLYP-D3(BJ)": 11.63, "CCSD(T)": 11.59}, {"member": "e⁻ + MoCl4(NH2) → MoCl3(NH2)⁺ + Cl + 2 e⁻", "ωB97M-V": 10.48, "PBE0-D3(BJ)": 10.47, "r²SCAN-D4": 10.53, "B2GP-PLYP-D3(BJ)": 10.46, "CCSD(T)": 10.48}, {"member": "e⁻ + MoCl5(NH2) → MoCl4(NH2)⁺ + Cl + 2 e⁻", "ωB97M-V": 10.07, "PBE0-D3(BJ)": 10.06, "r²SCAN-D4": 10.11, "B2GP-PLYP-D3(BJ)": 10.1, "CCSD(T)": 10.12}], "agreement": {"margin": 0.05, "all methods": {"on_each_member's_sign": {"agree": 5, "disagree": 0}, "on_each_pair's_order": {"agree": 10, "disagree": 0}}, "PBE0-D3(BJ) against ωB97M-V": {"on_each_member's_sign": {"agree": 5, "disagree": 0}, "on_each_pair's_order": {"agree": 10, "disagree": 0}, "mean_difference": -0.016, "mean_absolute_difference_as_percent_of_the_mean_size": 0.1, "mean_absolute_difference_in_changes_between_members_as_percent_of_their_mean_size": 1.0}, "r²SCAN-D4 against ωB97M-V": {"on_each_member's_sign": {"agree": 5, "disagree": 0}, "on_each_pair's_order": {"agree": 10, "disagree": 0}, "mean_difference": 0.02, "mean_absolute_difference_as_percent_of_the_mean_size": 0.3, "mean_absolute_difference_in_changes_between_members_as_percent_of_their_mean_size": 4.4}, "B2GP-PLYP-D3(BJ) against ωB97M-V": {"on_each_member's_sign": {"agree": 5, "disagree": 0}, "on_each_pair's_order": {"agree": 10, "disagree": 0}, "mean_difference": 0.0, "mean_absolute_difference_as_percent_of_the_mean_size": 0.2, "mean_absolute_difference_in_changes_between_members_as_percent_of_their_mean_size": 2.9}, "CCSD(T) against ωB97M-V": {"on_each_member's_sign": {"agree": 5, "disagree": 0}, "on_each_pair's_order": {"agree": 10, "disagree": 0}, "mean_difference": -0.01, "mean_absolute_difference_as_percent_of_the_mean_size": 0.3, "mean_absolute_difference_in_changes_between_members_as_percent_of_their_mean_size": 5.0}}}, {"quantity": "the threshold at 0 K of dissociative attachment, with the electron on what remains, in eV", "methods_and_checks": ["A threshold is the least energy that an electron has to bring for the parts at rest, with no barrier or resonance calculated, and a negative one means that the step gives out energy. Single points in PySCF, in a triple-zeta basis with diffuse functions (quadruple zeta for CCSD(T)), on ωB97X-D3(BJ) structures, with a shared spin–orbit shift and, unless the value is vertical, zero-point energy. A member may never have been made. Each ion has the lowest form that any start reached. Other isomers weren't searched for, and may lie lower. Thresholds of attachment aren't checked against measurements."], "members": [{"member": "e⁻ + MoCl(NH2) → Mo(NH2)⁻ + Cl", "ωB97M-V": 3.84, "PBE0-D3(BJ)": 4.02, "r²SCAN-D4": 4.06, "B2GP-PLYP-D3(BJ)": 3.98, "CCSD(T)": 3.78}, {"member": "e⁻ + MoCl2(NH2) → MoCl(NH2)⁻ + Cl", "note": "The quartet of MoCl(NH2)⁻ lies too close to its sextet to be sure of its spin.", "ωB97M-V": 3.08, "PBE0-D3(BJ)": 3.05, "r²SCAN-D4": 3.15, "B2GP-PLYP-D3(BJ)": 3.11, "CCSD(T)": 2.96}, {"member": "e⁻ + MoCl3(NH2) → MoCl2(NH2)⁻ + Cl", "ωB97M-V": 1.75, "PBE0-D3(BJ)": 1.92, "r²SCAN-D4": 2.16, "B2GP-PLYP-D3(BJ)": 1.98, "CCSD(T)": 1.79}, {"member": "e⁻ + MoCl4(NH2) → MoCl3(NH2)⁻ + Cl", "note": "CCSD(T) is unsure, since its triples move it by 0.79 eV for this value.", "ωB97M-V": -0.18, "PBE0-D3(BJ)": 0.2, "r²SCAN-D4": 0.56, "B2GP-PLYP-D3(BJ)": 0.34, "CCSD(T)": 0.06}, {"member": "e⁻ + MoCl5(NH2) → MoCl4(NH2)⁻ + Cl", "note": "ωB97M-V is 0.52 eV from CCSD(T) for this value, so the main value is unsure. CCSD(T) is unsure, since its triples move it by 1.13 eV for this value.", "ωB97M-V": -3.06, "PBE0-D3(BJ)": -2.52, "r²SCAN-D4": -2.0, "B2GP-PLYP-D3(BJ)": -2.11, "CCSD(T)": -2.54}], "agreement": {"margin": 0.05, "all methods": {"on_each_member's_sign": {"agree": 4, "disagree": 1}, "on_each_pair's_order": {"agree": 10, "disagree": 0}}, "PBE0-D3(BJ) against ωB97M-V": {"on_each_member's_sign": {"agree": 4, "disagree": 1}, "on_each_pair's_order": {"agree": 10, "disagree": 0}, "mean_difference": 0.248, "mean_absolute_difference_as_percent_of_the_mean_size": 10.9, "mean_absolute_difference_in_changes_between_members_as_percent_of_their_mean_size": 7.9}, "r²SCAN-D4 against ωB97M-V": {"on_each_member's_sign": {"agree": 4, "disagree": 1}, "on_each_pair's_order": {"agree": 10, "disagree": 0}, "mean_difference": 0.5, "mean_absolute_difference_as_percent_of_the_mean_size": 21.0, "mean_absolute_difference_in_changes_between_members_as_percent_of_their_mean_size": 14.7}, "B2GP-PLYP-D3(BJ) against ωB97M-V": {"on_each_member's_sign": {"agree": 4, "disagree": 1}, "on_each_pair's_order": {"agree": 10, "disagree": 0}, "mean_difference": 0.374, "mean_absolute_difference_as_percent_of_the_mean_size": 15.7, "mean_absolute_difference_in_changes_between_members_as_percent_of_their_mean_size": 13.0}, "CCSD(T) against ωB97M-V": {"on_each_member's_sign": {"agree": 4, "disagree": 1}, "on_each_pair's_order": {"agree": 10, "disagree": 0}, "mean_difference": 0.124, "mean_absolute_difference_as_percent_of_the_mean_size": 8.2, "mean_absolute_difference_in_changes_between_members_as_percent_of_their_mean_size": 9.3}}}]}